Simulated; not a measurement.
{"formula": "FrUI6", "space_group": "C2", "property": "band gap", "method": {"name": "HSE06, without phonons or spin–orbit coupling", "program": "dft", "known_error": "We have no test on such magnets, and in our tests on four magnetic dioxides of actinides HSE06 missed the measured gap by 0.3 eV on average."}, "notes": ["Whether the gap is direct is judged in the zone of the magnetic cell, which is twice as large as the crystal's primitive cell and folds its bands.", "Spin–orbit coupling, which is left out, splits a partly filled f shell, and may change this gap markedly.", "The remaining notes are on the crystal's structure and ground state.", "Nearly all the compounds of Fr from which the hull is built are copies of like elements' compounds, so a missing competing phase is likelier than usual.", "The ground state's moments on uranium are the spins alone, without the orbital moments that spin–orbit coupling brings. The real moments on uranium, and their order, may be quite different, or they may vanish.", "r²SCAN+U can choose the wrong magnetic order, or give one to a crystal that really has none."], "caution": "The crystal's structure or ground state is in some doubt; see the notes after the results.", "values": {"band_gap_eV": 1.73, "gap_type": "indirect, but nearly direct", "least_direct_gap_eV": 1.74, "band_gap_with_spin_orbit_eV": null, "sizes_of_the_largest_moments_within_atomic_spheres_μB": {"U": 1.39}}, "structure": {"cell": {"a": 7.409, "b": 15.518, "c": 7.753, "beta": 97.08}, "sites": [["Fr", "2a", 0, 0, 0], ["U", "2b", 0, 0.2798, 0.5], ["I", "4c", 0.2774, -0.0845, 0.6316], ["I", "4c", 0.2355, 0.1499, 0.3683], ["I", "4c", 0.2372, 0.2753, 0.8342]], "relaxed_in": "r²SCAN+U (U = 1 eV on uranium)", "starting_structure": "a guess, made by putting other elements into another crystal's structure, with its cell estimated from like compounds, by learned potentials and a fit to DFT's volumes"}, "ground_state": {"method": "r²SCAN+U", "program": "dft", "energy_above_hull_meV_per_atom": 53, "band_gap_eV": 0.99, "band_gap_with_spin_orbit_eV": 0.91, "magnetic_order": "antiferromagnetic"}, "notes_on_the_results": {"notes": ["HSE06 with spin–orbit coupling isn't set up here for magnets. The change that the coupling makes in r²SCAN+U would leave a gap of 1.65 eV, but what it does to this partly filled shell there needn't hold in HSE06.", "The remaining notes are on the crystal's structure and ground state.", "The crystal's relaxation moved far from the starting structure.", "Another structure of this formula, one built by analogy with a form of CsUI₆, in space group C2/m, lies 25 meV per atom below the crystal."]}, "run_times": {"this_property": ["HSE06 single point with band energies (16 atoms, 6 k-points, bands at 3 k-points, spin-polarised): 17 min on 32 vCPUs (Intel Xeon).", "PBEsol+U single point, 2 runs (16 atoms, 4 k-points, spin-polarised): 97 s to 16 min each on 4 vCPUs (Intel Xeon).", "PBEsol+U search for the lowest filling of the orbitals (16 atoms, 4 k-points, spin-polarised, light settings): 16 min on 4 vCPUs (Intel Xeon).", "HSE06 single point with band energies, with its SCF unconverged, 2 runs (16 atoms, 6 k-points, bands at 3 k-points, spin-polarised): 3.6 to 5.0 min each on 32 vCPUs (Intel Xeon).", "Together these used 16 vCPU-hours."]}}